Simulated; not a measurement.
{"formula": "C5H4CaN2O5", "space_group": "P2_1/c", "property": "effective masses", "method": {"name": "r²SCAN+rVV10 without spin–orbit coupling or phonons, as the bare bands' conductivity masses, averaged over each edge's carriers at 300 K", "program": "The DFT code and BoltzTraP2 26.3.1", "known_error": "In our tests against HSE06 with spin–orbit coupling, r²SCAN's mean masses were 8% off for the electrons of 12 semiconductors and 13% off for the holes of nine, which were mostly too light."}, "notes": ["A carrier's mass is the harmonic mean over directions.", "The distance to the next band is the least at one k-point, among the states within 0.1 eV of the edge.", "Coordinates of k are in the reciprocal axes of the conventional cell.", "The remaining notes are on the crystal's structure and ground state.", "The gap in r²SCAN+rVV10 is typically 20 to 30% too narrow, by our tests."], "values": {"electron_mass_mₑ": 2.9, "electron_masses_by_direction_mₑ": {"along c": 1.5, "along b": 3.3, "normal to the bc plane": 21}, "electron_density_of_states_mass_mₑ": 4.9, "effective_density_of_conduction_states_at_300_K_per_cm3": 2.7e+20, "conduction_bottom_at": "near k = (0.19, 0, 0.05)", "distance_to_the_next_conduction_band_eV": 0.03, "hole_mass_mₑ": 2.5, "hole_masses_by_direction_mₑ": {"at 3° from a": 0.93, "along b": 14, "at 3° from the normal to the ab plane": 19}, "hole_density_of_states_mass_mₑ": 4.3, "effective_density_of_valence_states_at_300_K_per_cm3": 2.2e+20, "valence_top_at": "Γ", "distance_to_the_next_valence_band_eV": 0.0}, "structure": {"cell": {"a": 6.302, "b": 9.731, "c": 11.205, "beta": 109.73}, "sites": [["Ca", "4e", 0.0862, 0.054, 0.1728], ["C", "4e", 0.0967, 0.231, 0.9083], ["C", "4e", 0.1952, 0.1385, 0.4712], ["C", "4e", 0.2371, 0.5812, 0.9705], ["C", "4e", 0.323, 0.1, 0.5943], ["C", "4e", 0.4467, 0.1727, 0.7128], ["O", "4e", 0.0321, 0.2279, 0.7893], ["O", "4e", 0.0729, 0.1306, 0.975], ["O", "4e", 0.3113, 0.6028, 0.4244], ["O", "4e", 0.4182, 0.1979, 0.2151], ["O", "4e", 0.422, 0.6034, 0.6979], ["N", "4e", 0.147, 0.0238, 0.396], ["N", "4e", 0.3447, 0.5397, 0.0892], ["H", "4e", 0.2283, 0.6872, 0.9409], ["H", "4e", 0.381, 0.6011, 0.5163], ["H", "4e", 0.4282, 0.6217, 0.3878], ["H", "4e", 0.4291, 0.6038, 0.1649]], "relaxed_in": "r²SCAN+rVV10", "starting_structure": "a measured one from the Crystallography Open Database"}, "ground_state": {"method": "r²SCAN+rVV10", "program": "dft", "energy_above_hull_meV_per_atom": 121, "magnetic_order": "none"}, "notes_on_the_results": {"notes": ["The conduction band comes within 0.02 eV of its bottom at Γ too."]}, "run_times": {"this_property": ["r²SCAN+rVV10 single point with band energies, 7 runs (68 atoms, 16 k-points): from 9 s (bands at 1 k-point) to 95 s (bands at 210 k-points) on 16 vCPUs (AMD EPYC), summing to 5.7 min.", "BoltzTraP2, band interpolation and Boltzmann transport (68 atoms, 6 bands, 484 irreducible k-points): 11 s on 4 vCPUs (AMD EPYC).", "Together these used 91 vCPU-minutes."]}}